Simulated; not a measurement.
{"formula": "Sr2GaSi", "space_group": "P2_1/m", "property": "Bader charges", "method": {"name": "r²SCAN, with Bader's analysis of the density", "program": "our DFT code", "known_error": "In our tests on over 100 crystals, our DFT code's and VASP's mean charges of an element differed by 0.01 e in the median, and by about 0.3 e at most, in perchlorates, where our DFT code's match a calculation with all the electrons."}, "notes": ["A Bader charge is not an oxidation state: in a salt it's usually smaller, and in an alloy it also counts how the atoms share the space.", "Our own script averages the atoms' charges, and gives any maximum of the density on a bond between two like atoms of a non-metal or metalloid to those atoms.", "Electrons between the atoms, as in an electride, count as an atom's unless the density has a maximum there."], "caution": "The crystal's structure or ground state is in some doubt; see the notes after the results.", "structure": {"cell": {"a": 6.346, "b": 4.211, "c": 9.236, "beta": 107.55}, "sites": [["Sr", "2e", 0.2071, 0.25, 0.4286], ["Sr", "2e", 0.713, 0.25, 0.9312], ["Ga", "2e", 0.6545, 0.25, 0.2808], ["Si", "2e", 0.1579, 0.25, 0.7815]], "relaxed_in": "r²SCAN", "starting_structure": "a calculated one from the Alexandria database"}, "values": {"mean_charges_e": {"Sr": 1.31, "Ga": -1.09, "Si": -1.53}, "mean_basin_volumes_Å3": {"Sr": 22.3, "Ga": 35.2, "Si": 37.9}}, "ground_state": {"method": "r²SCAN", "program": "our DFT code", "energy_above_hull_meV_per_atom": 12, "magnetic_order": "none"}, "notes_on_the_results": {"notes": ["The remaining notes are on the crystal's structure and ground state.", "Another structure of this formula, one from the Materials Project in space group Amm2, lies 9 meV per atom below the crystal."]}, "run_times": {"this_property": ["Our DFT code, r²SCAN single point with Bader charges (8 atoms, 378 k-points): 10 s on 16 vCPUs (AMD EPYC)."]}}